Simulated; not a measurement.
{"material": "amorphous SiO₂/largely crystalline HfO₂ with an oxide layer of 50% P and 50% Yb, at 3.6×10¹⁴ cations/cm²", "family": "thinner and thicker dipole layers between amorphous silica and largely crystalline hafnia", "design": {"dopant": "P", "codopant": "Yb", "share": 50, "cations": 4}, "added_cations_1e14_per_cm2": {"P": 1.81, "Yb": 1.81}, "method": "Learned potentials made this structure. NEP89 quenched the two films, and PET-MAD relaxed them, and then, with every mass set to 25 u, melted the middle of the stack at 5000 K, held it at 3200 K for 4.5 ps, cooled it to 1400 K in 9 ps and then to 100 K, and relaxed it. r²SCAN in VASP at 420 eV (PAW, Γ point, dipole correction) then relaxed it for up to 12 steps, towards 0.12 eV/Å. Atoms tagged 0 stayed where the potentials put them, and those tagged 2 moved as one body. A threshold shift is the vacuum step of a blank, which is the same stack with a layer of HfO₂, less this stack's. The learned potential is poor for open 4f shells, so it melted Lu in place of Yb, and only the DFT relaxation tells the two apart. There Yb is trivalent, with its 4f electrons held in the core, so their levels are left out of the gap. In trials with P alone, at eight cations a cell, no chain of bonds joined the silica to the hafnia in 3 of 16 cells. The shift of such a cell is that of two separate faces with the oxide between them, and not of a bonded gate stack. Our DFT code has no PAW file of Eu, Gd or Yb with 4f in the core, so VASP calculated these cells. The undoped ones are our DFT code's. The blank's layer has as many cations as this one. What HSE06 adds to the blank is taken from a blank with eight. No cell was tested for whether bonds still join the silica to the hafnia.", "check_against_measurements": "At this dose the method failed its check. With La, Al and Y, mean shifts from the blank were 0.165 V off, where predicting no shift gives 0.166, though the three came out in the measured order. From the stack with no layer, which wasn't the check's zero, they were 0.05 V off. The measured values were interpolated or scaled from other doses, and the other elements and quantities are unchecked at this one. No measured shift was compared for P. No measured shift was compared for Yb.", "limits": "There is no silicon channel, gate metal or fixed charge, and the layer was put at the interface by hand. The potentials have no explicit long-range electrostatics. PET-MAD's energies favour large dipoles more than r²SCAN's do, so it probably exaggerates differences between layers. The slab's free faces can set its gap. The melt's height is fixed by an assumed volume for each oxide, which the added thickness mostly repeats.", "note": "This is one small glass. Its step scatters from glass to glass by 0.6 to 1.2 V, depending on the layer, so only the mean of many is a prediction. A state's shares are of its weight inside VASP's PAW spheres, and another division would give other shares.", "zero_of_the_shifts": "The blank only adds HfO₂ to HfO₂, which should shift nothing, yet its vacuum step lies 0.21 ± 0.05 V from that of the stack with no layer, for an unknown cause. So the zero of these shifts is unsure by about that much, and those from the blank were mostly more negative than the measured ones. This layer's mean shift is negative from the blank and positive from the stack with no layer, so the calculation doesn't show which way it moves a threshold.", "threshold_shift_of_all_cells_V": {"mean": -0.205, "standard_error": 0.078, "cells": 126, "mean_from_the_stack_with_no_layer": 0.014}, "r2SCAN": {"vacuum_step_hafnia_less_silica_eV": -2.723, "slab_gap_eV": 2.445, "highest_filled_state_shares": {"O": 0.93, "Si": 0.0, "Hf": 0.0, "Yb": 0.07, "P": 0.0}, "lowest_empty_state_shares": {"O": 0.14, "Si": 0.0, "Hf": 0.86, "Yb": 0.0, "P": 0.0}, "threshold_shift_V": 0.732, "largest_force_left_eV_per_angstrom": 0.093, "dopants": {"P": {"effective_coordination_number": 3.97, "oxygen_bond_angstrom": 1.533, "share_of_its_oxygens_on_Si": 0.0, "share_of_its_oxygens_on_Hf": 0.88}, "Yb": {"effective_coordination_number": 3.99, "oxygen_bond_angstrom": 2.138, "share_of_its_oxygens_on_Si": 0.75, "share_of_its_oxygens_on_Hf": 0.12}}, "Si_O_Si_bridges": 43, "oxygens_on_one_Si": 10, "O_O_bonds": 0}, "structure_from_the_learned_potentials": {"cell_angstrom": [10.5, 10.5, 28.0], "elements": "O O O Si O O O Si Si Si O O O O Si O O O O O O O O O O Si Si O O O Si Si O Si O O Si O O O Si Si Si O Si O O Si O O O O O O O O Si O Si O O Si Si O Si O Si Si O Si O O O Hf O O Hf O O Hf O O O Hf O O Hf Hf Hf O O Hf Hf O O O Hf Hf O O O O O O O Hf O Hf Hf Hf O O O O O O O Hf O O Hf O O Hf O Hf O O O Hf Hf O Hf O O O O O O O O Hf Hf O Yb Yb O O O O P O O O P O", "tags": "100111011010110110000010100110101110001000001010011100100010110000110111221221111112122221112211212222122111121212221111221121111111212112222121111111111111", "positions_angstrom": [[7.232, 9.666, 12.63], [8.244, 7.063, 5.164], [1.873, 1.411, 6.983], [2.445, 0.852, 13.458], [3.379, 1.999, 14.118], [2.673, 6.281, 10.035], [1.326, 9.439, 7.252], [7.285, 6.227, 11.153], [9.545, 2.646, 9.533], [7.905, 9.722, 8.459], [6.388, 1.354, 11.76], [9.821, 8.393, 6.442], [8.465, 5.798, 12.318], [2.836, 0.396, 11.938], [4.308, 3.884, 6.372], [0.397, 10.143, 11.459], [5.551, 3.291, 10.14], [9.495, 9.501, 8.789], [7.973, 9.884, 5.248], [5.726, 4.216, 5.649], [7.394, 2.097, 5.516], [3.8, 10.243, 7.477], [5.204, 8.659, 11.289], [7.485, 3.846, 7.565], [7.472, 5.685, 9.59], [7.238, 3.66, 5.952], [0.405, 1.994, 6.732], [10.469, 2.153, 10.768], [7.461, 3.631, 11.915], [1.698, 5.361, 7.719], [8.271, 4.343, 13.112], [2.68, 9.256, 8.1], [2.88, 3.798, 10.293], [1.998, 9.701, 11.201], [8.013, 2.173, 9.837], [7.784, 0.582, 7.578], [1.443, 4.853, 6.188], [3.001, 4.612, 5.678], [2.358, 10.037, 14.348], [8.394, 4.509, 5.174], [8.338, 4.94, 8.423], [3.43, 1.327, 7.372], [1.965, 6.646, 8.658], [0.536, 7.417, 8.715], [6.732, 9.023, 11.195], [4.382, 4.26, 7.976], [9.496, 4.238, 9.328], [0.031, 8.687, 7.844], [7.431, 8.528, 7.42], [2.336, 9.714, 9.621], [2.074, 8.218, 11.813], [3.137, 5.352, 12.442], [0.649, 3.451, 6.095], [0.347, 5.81, 5.385], [7.072, 9.859, 9.812], [4.195, 2.248, 6.285], [9.213, 5.822, 5.7], [9.158, 5.789, 7.327], [6.814, 2.613, 10.854], [9.852, 1.128, 5.852], [2.628, 3.763, 17.546], [10.401, 1.11, 12.0], [8.248, 0.815, 6.024], [3.086, 7.684, 8.039], [8.273, 8.459, 6.005], [10.147, 2.132, 8.127], [2.277, 5.09, 11.14], [4.135, 3.383, 9.36], [3.798, 1.894, 8.844], [7.361, 0.744, 12.92], [0.712, 5.376, 11.373], [7.856, 7.779, 11.032], [9.264, 0.968, 20.561], [5.341, 9.805, 21.261], [7.715, 6.333, 17.27], [4.067, 2.662, 22.459], [5.54, 6.126, 20.949], [5.247, 1.285, 16.355], [9.637, 7.854, 20.211], [1.217, 5.452, 17.373], [7.431, 9.071, 19.284], [10.201, 5.505, 18.818], [0.894, 1.552, 13.265], [2.96, 7.688, 22.205], [5.04, 3.752, 16.358], [1.172, 4.338, 20.766], [5.434, 2.592, 20.919], [7.894, 0.926, 22.097], [0.503, 6.335, 20.749], [0.129, 4.334, 16.161], [8.926, 2.038, 16.351], [8.276, 5.219, 18.724], [2.72, 4.341, 22.068], [3.521, 9.643, 22.654], [8.902, 3.546, 20.142], [7.358, 6.631, 19.906], [0.102, 2.536, 21.026], [1.039, 0.578, 17.475], [6.14, 8.074, 21.75], [6.989, 5.913, 22.446], [3.926, 4.246, 20.423], [6.455, 4.311, 20.542], [0.252, 2.086, 18.743], [8.854, 9.447, 22.059], [1.266, 8.283, 21.296], [3.461, 2.337, 16.051], [0.346, 9.864, 16.176], [2.876, 8.321, 18.881], [6.454, 7.596, 17.955], [8.115, 7.547, 21.62], [5.346, 7.461, 16.242], [9.263, 2.595, 22.578], [7.43, 4.166, 14.522], [1.589, 2.671, 22.631], [1.691, 6.097, 22.51], [1.244, 0.68, 21.09], [3.067, 0.886, 17.586], [4.953, 0.736, 18.225], [10.487, 7.86, 13.738], [5.156, 2.623, 18.842], [10.352, 9.776, 20.497], [3.994, 7.716, 20.547], [1.404, 9.628, 18.965], [6.844, 2.753, 15.78], [6.278, 10.482, 22.836], [4.35, 4.436, 18.181], [4.867, 9.306, 18.871], [1.988, 6.577, 19.14], [7.602, 9.072, 16.865], [1.204, 8.489, 15.043], [10.314, 2.798, 15.081], [9.716, 3.741, 13.447], [8.026, 4.239, 21.944], [5.855, 6.093, 11.783], [6.557, 0.864, 20.532], [0.925, 7.048, 16.407], [7.01, 1.387, 14.349], [6.788, 2.678, 22.427], [9.419, 5.972, 21.956], [3.944, 0.866, 20.583], [4.145, 5.954, 22.468], [8.785, 2.087, 18.452], [2.82, 1.062, 22.229], [7.583, 3.568, 17.776], [10.35, 7.203, 11.853], [4.087, 7.189, 12.351], [7.209, 0.747, 18.045], [5.145, 6.212, 18.8], [9.418, 10.323, 18.361], [3.152, 8.428, 16.881], [3.844, 7.278, 16.061], [1.414, 1.925, 15.953], [8.946, 1.08, 12.667], [3.359, 7.426, 14.626], [7.96, 9.866, 18.087], [3.39, 5.96, 16.737]]}, "structure_after_r2SCAN": {"cell_angstrom": [10.5, 10.5, 28.0], "elements": "O O O Si O O O Si Si Si O O O O Si O O O O O O O O O O Si Si O O O Si Si O Si O O Si O O O Si Si Si O Si O O Si O O O O O O O O Si O Si O O Si Si O Si O Si Si O Si O O O Hf O O Hf O O Hf O O O Hf O O Hf Hf Hf O O Hf Hf O O O Hf Hf O O O O O O O Hf O Hf Hf Hf O O O O O O O Hf O O Hf O O Hf O Hf O O O Hf Hf O Hf O O O O O O O O Hf Hf O Yb Yb O O O O P O O O P O", "tags": "100111011010110110000010100110101110001000001010011100100010110000110111221221111112122221112211212222122111121212221111221121111111212112222121111111111111", "positions_angstrom": [[7.23, 9.63, 12.597], [8.244, 7.063, 5.164], [1.873, 1.411, 6.983], [2.599, 0.933, 13.303], [3.533, 2.127, 13.865], [2.686, 6.315, 10.061], [1.326, 9.439, 7.252], [7.284, 6.208, 11.106], [9.544, 2.647, 9.514], [7.905, 9.722, 8.459], [6.423, 1.344, 11.751], [9.821, 8.393, 6.442], [8.504, 5.799, 12.23], [2.923, 0.463, 11.783], [4.308, 3.884, 6.372], [0.476, 10.141, 11.409], [5.539, 3.286, 10.146], [9.495, 9.501, 8.789], [7.973, 9.884, 5.248], [5.726, 4.216, 5.649], [7.394, 2.097, 5.516], [3.8, 10.243, 7.477], [5.197, 8.635, 11.219], [7.485, 3.846, 7.565], [7.454, 5.7, 9.552], [7.238, 3.66, 5.952], [0.405, 1.994, 6.732], [10.52, 2.169, 10.71], [7.482, 3.638, 11.85], [1.698, 5.361, 7.719], [8.376, 4.325, 12.988], [2.68, 9.256, 8.1], [2.849, 3.815, 10.243], [2.071, 9.709, 11.188], [8.021, 2.152, 9.82], [7.784, 0.582, 7.578], [1.443, 4.853, 6.188], [3.001, 4.612, 5.678], [2.604, 10.135, 14.223], [8.394, 4.509, 5.174], [8.338, 4.94, 8.423], [3.43, 1.327, 7.372], [1.965, 6.646, 8.658], [0.536, 7.417, 8.715], [6.722, 9.011, 11.16], [4.382, 4.26, 7.976], [9.477, 4.243, 9.345], [0.031, 8.687, 7.844], [7.431, 8.528, 7.42], [2.35, 9.65, 9.62], [2.145, 8.283, 11.93], [3.032, 5.294, 12.447], [0.649, 3.451, 6.095], [0.347, 5.81, 5.385], [7.08, 9.871, 9.813], [4.195, 2.248, 6.285], [9.213, 5.822, 5.7], [9.158, 5.789, 7.327], [6.815, 2.598, 10.821], [9.852, 1.128, 5.852], [2.874, 3.805, 17.261], [10.477, 1.11, 11.912], [8.248, 0.815, 6.024], [3.086, 7.684, 8.039], [8.273, 8.459, 6.005], [10.147, 2.132, 8.127], [2.218, 5.072, 11.107], [4.131, 3.383, 9.35], [3.798, 1.894, 8.844], [7.446, 0.702, 12.846], [0.659, 5.422, 11.253], [7.841, 7.767, 10.996], [9.6, 0.962, 20.219], [5.676, 9.799, 20.92], [8.044, 6.323, 16.932], [4.403, 2.656, 22.117], [5.876, 6.12, 20.607], [5.411, 1.32, 16.081], [9.974, 7.864, 19.882], [1.51, 5.502, 17.045], [7.714, 9.057, 18.903], [10.52, 5.543, 18.512], [1.001, 1.565, 13.158], [3.296, 7.682, 21.864], [5.279, 3.77, 16.11], [1.508, 4.332, 20.424], [5.77, 2.586, 20.577], [8.23, 0.92, 21.755], [0.838, 6.329, 20.407], [0.365, 4.381, 15.915], [9.253, 2.019, 16.133], [8.606, 5.222, 18.387], [3.056, 4.335, 21.726], [3.857, 9.637, 22.312], [9.242, 3.559, 19.828], [7.71, 6.615, 19.578], [0.438, 2.53, 20.684], [1.26, 0.546, 17.114], [6.475, 8.068, 21.409], [7.324, 5.907, 22.104], [4.262, 4.24, 20.081], [6.79, 4.305, 20.2], [0.544, 2.062, 18.461], [9.19, 9.441, 21.717], [1.602, 8.277, 20.954], [3.664, 2.381, 15.797], [0.588, 9.787, 15.866], [3.167, 8.36, 18.593], [6.773, 7.58, 17.556], [8.451, 7.541, 21.278], [5.605, 7.474, 15.91], [9.599, 2.589, 22.237], [7.627, 4.164, 14.44], [1.925, 2.665, 22.289], [2.026, 6.091, 22.168], [1.58, 0.674, 20.749], [3.277, 0.9, 17.322], [5.154, 0.744, 17.925], [10.459, 7.912, 13.554], [5.436, 2.623, 18.523], [10.687, 9.77, 20.156], [4.33, 7.71, 20.206], [1.653, 9.616, 18.629], [7.054, 2.738, 15.651], [6.614, 10.476, 22.495], [4.607, 4.459, 17.887], [5.148, 9.328, 18.579], [2.312, 6.597, 18.818], [7.876, 9.09, 16.496], [1.406, 8.484, 14.636], [10.537, 2.84, 14.845], [9.829, 3.699, 13.221], [8.362, 4.233, 21.602], [5.869, 6.032, 11.752], [6.893, 0.858, 20.19], [1.264, 7.063, 16.018], [7.218, 1.36, 14.282], [7.124, 2.672, 22.085], [9.754, 5.966, 21.614], [4.28, 0.86, 20.241], [4.481, 5.948, 22.126], [9.084, 2.058, 18.187], [3.155, 1.056, 21.888], [7.88, 3.551, 17.531], [10.253, 7.233, 11.696], [4.081, 7.093, 12.166], [7.452, 0.757, 17.685], [5.509, 6.199, 18.464], [9.663, 10.346, 18.016], [3.458, 8.449, 16.635], [4.096, 7.307, 15.786], [1.632, 1.957, 15.712], [9.021, 1.003, 12.544], [3.576, 7.467, 14.374], [8.214, 9.887, 17.717], [3.676, 5.982, 16.455]]}, "run_times": ["melt and quench of 2 cells with the learned potential PET-MAD, 64 runs (156 atoms): 1,892 to 5,159 s each on 4 vCPUs (AMD EPYC, Intel Xeon).", "r²SCAN relaxation in VASP, 128 runs (156 atoms): 728 to 9,802 s each on 16 vCPUs (AMD EPYC, Intel Xeon).", "HSE06 single point in VASP, 4 runs (156 atoms): 1,035 to 1,265 s each on 16 vCPUs (AMD EPYC, Intel Xeon)."]}